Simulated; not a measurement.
{"formula": "K2PdSe10", "space_group": "Pbam", "property": "relaxed structure and ground state", "method": {"name": "MS2", "program": "VASP 6.6.1", "in_general": "The crystal is relaxed with density functional theory in VASP, a plane-wave PAW code, using MS2, a meta-GGA functional, with spin. DFT starts from a learned potential's guess (PET-MAD or PET-OMat) where that lies near the starting structure, and from the starting structure too where the guess goes far. A few collinear magnetic orders are tried wherever a moment survives, and the relaxation keeps the starting symmetry unless such an order lowers it. All this is at 0 K, for perfectly ordered crystals, without zero-point energy, spin–orbit coupling, a Hubbard U or long-range dispersion forces. VASP gives the energies, forces and stresses, and our own optimiser moves the atoms and the cell, with the stress corrected for the finite cutoff. In our tests, runs on one structure settled in states up to 0.17 eV per atom apart, and volumes were up to 8% too small."}, "values": {"volume_Å3_per_atom": 30.12, "density_g_per_cm3": 4.13, "formation_energy_eV_per_atom": -0.431, "band_gap_eV": 1.18, "least_direct_gap_eV": 1.18, "magnetic_order": "none"}, "structure": {"cell": {"a": 8.447, "b": 16.643, "c": 11.142}, "sites": [["K", "4g", 0.2232, 0.1195, 0], ["K", "4h", 0.2459, 0.3866, 0.5], ["Pd", "4e", 0, 0, 0.2517], ["Se", "4g", 0.1554, 0.4093, 0], ["Se", "4h", 0.1768, 0.1734, 0.5], ["Se", "8i", 0.0296, 0.8549, 0.232], ["Se", "8i", 0.1589, 0.648, 0.3328], ["Se", "8i", 0.2095, 0.326, 0.1663], ["Se", "8i", 0.213, 0.5148, 0.2694]], "relaxed_in": "MS2", "starting_structure": "a measured one from the Crystallography Open Database", "before_relaxation": {"space_group": "Pbam", "cell": {"a": 8.293, "b": 16.432, "c": 10.987}, "sites": [["K", "4g", 0.2224, 0.1256, 0], ["K", "4h", 0.2329, 0.3881, 0.5], ["Pd", "4e", 0, 0, 0.2515], ["Se", "4g", 0.1464, 0.4106, 0], ["Se", "4h", 0.1729, 0.1763, 0.5], ["Se", "8i", 0.0353, 0.8535, 0.2322], ["Se", "8i", 0.1555, 0.6524, 0.3329], ["Se", "8i", 0.1992, 0.3249, 0.1666], ["Se", "8i", 0.2083, 0.5175, 0.2692]]}}, "measured": ["The calculation began from the structure of COD 8107492 (Kim, Zeitschrift für Kristallographie - New Crystal Structures, 2023, doi:10.1515/ncrs-2023-0081)."], "notes_on_the_results": {"notes": ["Relaxed K₂PdSe₁₀: space group Pbam, 52 atoms in the primitive cell, 30.12 Å³ per atom, 4.13 g/cm³", "Neighbours: K1 has 10 Se at 3.38 to 3.91 Å and 2 Pd at 3.92 Å [2 more Se at 4.60 Å]. K2 has 10 Se at 3.35 to 3.94 Å [2 more Se at 4.46 Å]. Pd has 4 Se at 2.44 Å [PdSe₄ square]. Se1, Se2, Se4 and Se5 have 2 Se at 2.36 to 2.37 Å (104 to 108° apart) and 2 K at 3.60 to 3.94 Å. Se3 and Se6 have 1 Se at 2.37 Å, 1 Pd at 2.44 Å (Se–Se–Pd 108 to 109°) and 2 K at 3.35 to 3.58 Å.", "DFT ends in this structure both from the starting structure and from a learned potential's guess.", "Formation energy: −0.431 eV per atom, from bcc K (space group Im-3m), fcc Pd (space group Fm-3m, ferromagnetic in MS2, unlike the real metal) and trigonal Se (space group P3_121).", "Magnetism: no moments survive from a start with parallel spins.", "Band gap (MS2): 1.18 eV, direct, at Γ."]}, "run_times": {"this_calculation": ["The learned potential PET-MAD, first guess at the structure, which DFT may not use (52 atoms): 24 s on 4 vCPUs (AMD EPYC).", "VASP, MS2 single point, 3 runs (52 atoms): from 16 min (4 k-points, spin-polarised, light settings) to 41 min (18 k-points) on 16 vCPUs, summing to 75 min.", "The learned potential PET-OMat, finite-difference Hessian to precondition DFT's relaxation, 2 runs (52 atoms): 16 to 17 s each on 4 vCPUs (AMD EPYC).", "VASP, MS2 relaxation, 2 runs (52 atoms, 4 k-points, 4 steps): 22 to 29 min each on 16 vCPUs (Intel Xeon).", "VASP, MS2 single point with band energies (52 atoms, 8 k-points, bands at 37 k-points): 83 min on 16 vCPUs (AMD EPYC).", "Together these used 56 vCPU-hours."]}}